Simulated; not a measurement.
{"formula": "MgHg2Te3", "space_group": "Cmc2_1", "property": "large polarons", "method": {"name": "r²SCAN+rVV10, by Fröhlich's model and Feynman's solution of it, from the band masses, the Born charges and the vibrations at Γ, with the response to a field in r²SCAN", "program": "dft", "known_error": "In our tests on six simple semiconductors and halides, the electrons' coupling lay within 20% of the value that follows from measurements in five (listed by Devreese, arXiv:cond-mat/0004497) and was half of it in CuCl (whose measured phonon we took from memory), and holes, edges of d or f bands and compounds of Pb, Bi or Po weren't tested."}, "notes": ["Spin–orbit coupling is left out. Where an edge is made of the levels of Hg or Te, other than s levels, it can change that carrier's mass severalfold, and the other values change with the mass.", "Masses are in electron masses, at the polar phonons' energy from each band edge, and α is the Fröhlich coupling. The model leaves out short-range forces, which can trap a carrier whatever its α.", "The remaining notes are on the crystal's structure and ground state.", "Without spin–orbit coupling, a narrow gap in r²SCAN+rVV10 of a compound of Sb, Te, Hg or Tl can be too wide as well as too narrow.", "With spin–orbit coupling a gap in r²SCAN+rVV10 is usually too narrow, so it needn't be nearer the real one than the gap without."], "caution": "Some of these results are doubtful; see the notes after them.", "values": {"electron_frohlich_coupling": null, "electron_polaron_binding_meV": null, "electron_polaron_mass_m_e": null, "hole_frohlich_coupling": null, "hole_polaron_binding_meV": null, "hole_polaron_mass_m_e": null, "mean_longitudinal_polar_phonon_meV": null}, "structure": {"cell": {"a": 13.738, "b": 7.936, "c": 7.547}, "sites": [["Mg", "4a", 0, 0.1654, 0], ["Hg", "8b", 0.167, 0.3314, 0.4991], ["Te", "4a", 0, 0.1616, 0.3684], ["Te", "8b", 0.1642, 0.3326, 0.8743]], "relaxed_in": "r²SCAN+rVV10", "starting_structure": "a calculated one from the Open Quantum Materials Database"}, "ground_state": {"method": "r²SCAN+rVV10", "program": "dft", "energy_above_hull_meV_per_atom": 18, "magnetic_order": "none"}, "notes_on_the_results": {"notes": ["A polar vibration is so soft that the coupling depends on small errors in the forces. The lowest polar one lies at 17 cm⁻¹, and its kinetic energy is 72% Hg and 28% Te. Adding (2.5 meV)² to the square of each vibration's energy changes the coupling by more than our limit of 8%.", "ε∞ is 8.76 and ε₀ is 14.3, and 1/ε∞ − 1/ε₀, as a mean over directions, is 0.0440. The longitudinal polar modes that screen most lie between 5 and 32 meV. One mean stands for them only roughly. Of all this, only ε∞ counts as a value.", "Electrons, at Γ: the conductivity mass is 0.075, and α uses ⟨√m⟩² = 0.075. Summed over the polar modes, α is 0.39, and with a mean phonon of 14 meV the length √(ħ/2mω) is 59.2 Å. The polaron is bound by 5.7 meV, and its mass is 0.080. None of these numbers for the electrons counts as a value, since they rest on that soft vibration.", "Holes, at Γ: the conductivity mass is 0.64, and α uses ⟨√m⟩² = 0.55, over 2 bands. Summed over the polar modes, α is 1.06, and with a mean phonon of 14 meV the length √(ħ/2mω) is 21.9 Å. The polaron is bound by 15.5 meV, and its mass is 0.82. With the band's anisotropy, the coupling is taken to add to the polaron's mass as α = 1.33 would in a round band. By direction and band, the masses run from about 0.071 to 1.3 or more, so one mass stands for them only roughly. None of these numbers for the holes counts as a value, since they rest on that soft vibration.", "The lowest vibration at Γ, at 17 cm⁻¹, is too near zero to tell whether the crystal would distort.", "With so narrow a calculated gap, ε∞ and a light band's mass can be far off, and the polarons' values with them."]}, "run_times": {"this_property": ["r²SCAN+rVV10 finite-difference Γ-point phonons with their ground state (12 atoms, 90 k-points): 7.8 min on 16 vCPUs (Intel Xeon).", "r²SCAN DFPT permittivity and Born charges with their ground state (12 atoms, 90 k-points, further k-points of its own for the field's response): 1.9 min on 16 vCPUs (AMD EPYC).", "r²SCAN+rVV10 single point with band energies (12 atoms, 60 k-points, bands at 56 k-points): 35 s on 16 vCPUs (Intel Xeon).", "Together these used 2.7 vCPU-hours."]}}